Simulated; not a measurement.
{"formula": "SnTe", "space_group": "Pm-3m", "property": "lattice thermal conductivity", "of": {"temperature_K": 300}, "method": {"name": "harmonic phonons by finite displacements in r²SCAN+rVV10", "program": "Our DFT code for the forces and phonopy 4.13 for the interpolation, with our own scripts for the force constants and sums", "known_error": "In our tests of r²SCAN, 11 of 136 crystals with a measured structure had an imaginary mode, and in 7 crystals whose lowest mode was at 20i to 73i cm⁻¹, VASP's lay within 9 cm⁻¹ of it."}, "notes": ["The electrons are smeared by 0.15 eV, which weakens any anomaly that comes from the Fermi surface.", "In a metal an imaginary mode can depend on the functional: in our test on a compound without moments, one of about 70i cm⁻¹ in r²SCAN was a real 75 in PBEsol.", "The k-points can move a metal's low modes far: in our tests a denser mesh raised one by half in one metal, and made a large imaginary one real in another.", "Wavevectors q are in the reciprocal axes of the conventional cell.", "The values leave out spin–orbit coupling.", "The remaining notes are on the crystal's structure and ground state.", "A real form can lie above another if it is made at high pressure or temperature. DFT can also misrank two forms, as r²SCAN puts rutile above anatase, and hcp Co above bcc."], "caution": "Some of these results are doubtful; see the notes after them.", "structure": {"cell": {"a": 3.855}, "sites": [["Sn", "1a", 0, 0, 0], ["Te", "1b", 0.5, 0.5, 0.5]], "relaxed_in": "r²SCAN+rVV10", "starting_structure": "a calculated one from the Materials Project"}, "values": {"conductivity_W_per_m_K": null}, "ground_state": {"method": "r²SCAN+rVV10", "program": "our DFT code", "energy_above_hull_meV_per_atom": 286, "magnetic_order": "none"}, "notes_on_the_results": {"notes": ["No conductivity was calculated, since the Boltzmann equation needs every phonon to be real.", "The imaginary modes weren't calculated again with more k-points, although too few can make one where the bands are steep.", "There are imaginary modes at 5 of the 6 wavevectors that were calculated. The lowest calculated mode is 64i cm⁻¹ at q = (1/4, 1/4, 0). It has 83% of its kinetic energy on Te and 17% on Sn, and moves the atoms mostly across the wavevector. Te moves furthest. So the crystal, as calculated, would distort at 0 K, unless zero-point motion prevents it. Heat can make such a structure stable, which harmonic phonons can't show.", "The remaining notes are on the crystal's structure and ground state.", "The crystal lies 286 meV per atom above another structure of this formula, a measured one (COD 4031692) in space group Fm-3m."]}, "run_times": {"this_property": ["Our DFT code, r²SCAN+rVV10 single point (2 atoms, 4,000 k-points): 9 s on 4 vCPUs (AMD EPYC).", "Our DFT code, r²SCAN+rVV10 single point, 7 runs: from 16 s (2 atoms, 4,000 k-points) to 55 s (8 atoms, 1,000 k-points) on 16 vCPUs (AMD EPYC), summing to 3.7 min.", "phonopy, phonon spectrum and thermal properties from given force constants (2 atoms): 2 s on 4 vCPUs (AMD EPYC).", "phonopy, phonon density of states from given force constants (2 atoms): 2 s on 4 vCPUs (AMD EPYC).", "Together these used 60 vCPU-minutes."]}}